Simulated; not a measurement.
{"formula": "MnF4", "space_group": "C2/c", "property": "refractive index and optical absorption", "method": {"name": "r²SCAN+U+rVV10 by independent particles, moved to HSE06's gap, without excitons, local fields, phonons or spin–orbit coupling", "program": "dft", "known_error": "We have no test on magnets, and in our tests on 54 other crystals with direct gaps over 1.2 eV, it missed the refractive index measured below the gap by 3% on average."}, "notes": ["In a magnet one shift for all transitions is crude, and those within an ion's own shell, which colour many such crystals, are missing. Local fields would lower the index and the absorption most for light polarised perpendicular to its chains.", "The onsets share the error of HSE06's gap. In our tests on 44 magnetic insulators of 3d metals, HSE06 missed the measured gap, mostly an edge of absorption, by 0.7 eV on average, and was usually too wide.", "Coordinates of k are in the reciprocal axes of the conventional cell.", "The remaining notes are on the crystal's structure and ground state.", "In our tests on five chlorides and bromides, the gap in r²SCAN with a U was up to 1.5 eV too narrow. We have tested no fluoride, whose gap may be several eV too narrow.", "r²SCAN+U+rVV10 can choose the wrong magnetic order, or give one to a crystal that really has none."], "structure": {"cell": {"a": 14.159, "b": 9.477, "c": 6.969, "beta": 102.03}, "sites": [["Mn", "8f", 0.0019, 0.2564, 0.4975], ["Mn", "8f", 0.1889, 0.0019, 0.617], ["F", "4e", 0, 0.1775, 0.25], ["F", "4e", 0, 0.6804, 0.25], ["F", "8f", 0.0627, 0.3991, 0.1043], ["F", "8f", 0.0653, 0.0882, 0.6081], ["F", "8f", 0.1118, 0.3318, 0.5035], ["F", "8f", 0.1155, 0.1573, 0.0051], ["F", "8f", 0.1818, 0.0704, 0.3631], ["F", "8f", 0.2072, 0.4119, 0.8832], ["F", "8f", 0.2444, 0.1522, 0.7167]], "relaxed_in": "r²SCAN+U+rVV10 (U = 1.7 eV on Mn)", "starting_structure": "a guess, made by putting other elements into another crystal's structure, and relaxing or resizing it with learned potentials"}, "values": {"refractive_index_at_long_wavelengths": 1.76, "electronic_permittivity": 3.09, "refractive_index_at_589_nm": 1.8, "refractive_index_at_589_nm_by_polarisation": {"at 3° from c": 1.74, "along b": 1.82, "nearly perpendicular to the bc plane": 1.84}, "birefringence_at_long_wavelengths": 0.1, "birefringence_at_589_nm": 0.105, "abbe_number": 25, "onset_of_direct_absorption_at_1_per_μm_eV": 3.87, "onset_above_band_gap_eV": 0.32, "onset_of_direct_absorption_at_10_per_μm_eV": 5.35, "direct_absorption_at_589_nm_per_μm": 0, "efficiency_of_an_ideal_solar_cell_0.5_μm_thick_by_direct_absorption_percent": 0.4}, "ground_state": {"method": "r²SCAN+U+rVV10", "program": "dft", "energy_above_hull_meV_per_atom": 12, "magnetic_order": "antiferromagnetic"}, "notes_on_the_results": {"notes": ["Every transition is moved up by 1.57 eV, which makes the least direct gap 3.56 eV, as in HSE06. That is also its band gap, to within 0.02 eV.", "The transition across r²SCAN+U+rVV10's least direct gap, at a point near k = (0, 0.34, 0), is forbidden or nearly so: its Kane energy 2|p|²/m is under 0.01 eV. No transition at that point up to 3.0 eV higher has a mean Kane energy of 1 eV.", "Direct absorption that is under 1 per μm, but can still matter in a thick piece, begins at the least direct gap of 3.56 eV.", "Some polarisation reaches 1 per μm at 3.63 eV, and at 4.01 eV all of them do, a spread of 0.38 eV. The first polarisation lies at 4° from a and the last at 4° from a, 8° apart. In between, the strongest absorption falls back to 0.89 per μm, at 3.78 eV.", "Up to 11 eV, the mean ε₂, smoothed by 0.1 eV, has peaks of 0.47 at 4.5 eV and 4.9 at 7.7 eV.", "The remaining notes are on the crystal's structure and ground state.", "The crystal lies 12 meV per atom above another structure of this formula, one from the Materials Project in space group I4_1/a."]}, "run_times": {"this_property": ["HSE06 single point with band energies (40 atoms, 18 k-points, bands at 5 k-points, spin-polarised): 2.3 min on 32 vCPUs (Intel Xeon).", "r²SCAN+U+rVV10 single point with independent-particle optics (40 atoms, 96 k-points, 48-point k-mesh for the optics, 317 bands, k·p interpolation between the k-points, spin-polarised): 6.4 min on 16 vCPUs (Intel Xeon).", "r²SCAN+U+rVV10 single point with independent-particle optics (40 atoms, 96 k-points, 1 k-point for the optics, 94 empty bands, spin-polarised): 5.7 min on 16 vCPUs (Intel Xeon).", "Together these used 4.5 vCPU-hours."]}}